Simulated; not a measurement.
{"formula": "EuCd", "space_group": "Pm-3m", "property": "magnetic ground state among collinear orders", "method": {"name": "r²SCAN", "program": "dft", "known_error": "On compounds whose moments are Eu's in our tests, it told rightly whether a magnet has a net moment or is an antiferromagnet in 40 of 65, gave a net moment to 25 of the 51 antiferromagnets, and gave moments to all 6 that have no magnetic order. Its competing phases and elements may have used one too. Put on one zero, their energies agreed within 0.13 meV per atom in nine of ten, but about one magnetic run in fifty ended in another state."}, "notes": ["The moments are spins alone, and a site's is that within a sphere whose radius is about 0.4 of its atom's shortest bond.", "r²SCAN puts Eu's filled 4f levels too high, which narrows the gap of a compound of divalent Eu or closes it, and its volume can be 5% too small.", "r²SCAN can choose the wrong magnetic order in a metal."], "caution": "Some of these results are doubtful; see the notes after them.", "values": {"magnetic_order": "antiferromagnetic", "kind_of_order_is_decided_in_this_method": true, "net_moment_μB_per_formula_unit": 0.0, "site_moments_μB": {"Eu": [6.97, -6.97]}, "list_of_orders": [{"order": "the ground state's order (spins opposed in 2/3 of the Eu–Eu pairs at 3.92 Å)", "energy_meV_per_magnetic_atom": -53}, {"order": "spins opposed in 1/3 of the Eu–Eu pairs at 3.92 Å", "energy_meV_per_magnetic_atom": -5.8}, {"order": "parallel spins", "energy_meV_per_magnetic_atom": 0}, {"order": "spins opposed in all of the Eu–Eu pairs at 3.92 Å", "energy_meV_per_magnetic_atom": 8.7}]}, "structure": {"cell": {"a": 3.907}, "sites": [["Eu", "1a", 0, 0, 0], ["Cd", "1b", 0.5, 0.5, 0.5]], "relaxed_in": "r²SCAN", "starting_structure": "a calculated one from the Materials Project"}, "ground_state": {"method": "r²SCAN", "program": "dft", "energy_above_hull_meV_per_atom": 0}, "notes_on_the_results": {"notes": ["By their coarse meshes of k-points, the list's energies can be several meV off.", "Spins are opposed in 2/3 of the Eu–Eu pairs at 3.91 Å and in 2/3 at 5.53 Å. The spins form alternating (110) layers, 2.8 Å apart.", "This is the lowest state found from four collinear starts. The list's distances and energies, per Eu, are from rougher runs with fewer k-points, on the structure relaxed from parallel spins. With the two compared states relaxed and with the full k-points, this state lies 56 meV per Eu below parallel spins.", "In its magnetic order, a distortion strains the crystal by up to 1.5%, which is averaged out in the structure that is given."]}}